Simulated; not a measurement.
{"film": "amorphous In₂O₃", "gas": "He", "method": "Plane-wave PAW DFT in VASP 6.6.1, at Γ, in fixed periodic cells with one neutral molecule or atom of the gas. The learned potential PET-MAD-S 1.6, with D3, proposed the sites and paths, and chose the optimiser's steps. Any structure here was then relaxed on r²SCAN+rVV10's own forces, with a cutoff of 400 eV and VASP's standard PAW datasets for most non-metals. Those settings also gave the vibrations, and leave multiple bonds such as N₂'s about 1% too long. Energies are single points at those structures, with more accurate datasets and a cutoff of 600 eV, in r²SCAN+rVV10, rev-vdW-DF2, PBE0-D3(BJ) and r²SCAN. The last lacks long-range dispersion, and any of them may prefer another site or path than the first's. Spin is assumed to be absent. Energies have no zero-point or thermal term, unless they say so.", "cells": "The film is modelled by 6 periodic cells, with no surface, which were chosen from 8 for a low energy and a wide gap. First the learned potential PET-MAD-S 1.6 quenched them from the melt at a median of about 60 K/ps, with springs to keep hot anions from pairing. r²SCAN, in an earlier build of our DFT code, then aged each by keeping whichever of over 100 local disturbances lowered it, and r²SCAN+rVV10 relaxed it to zero stress. This case tried 5 of them, with their atoms relaxed again in VASP.", "check_against_measurements": "This case has no verdict of its own. r²SCAN+rVV10's medians, with zero-point energy, were compared with measurements by marks that were set beforehand. Plain, melt-quenched amorphous SiO₂ passes, against silica glass. For He, Ne, H₂, O₂, Ar and N₂ the barriers to diffusion are off by 0.11 eV (14%) on average, and the permeabilities, at 200 to 1,000 °C, by a factor of 5. With Kr too, the permeabilities' activation energies are off by 0.16 eV (19%). Ar's barriers are too high, and O₂'s and N₂'s too low. SiO₂ of ordinary density that was built by bond switching is too open: its permeabilities are about 30 times too high, and their activation energies just miss their mark of 25%. A looser set of four barriers to diffusion, whose real films may differ from these cells, is off by 44%, and misses its mark of 35%. He's in amorphous ZrSiO₄ is within 1%, and water's is too low by under 10% in SiO₂ and by about a quarter in porous SiCOH, but H₂'s in hydrogenated carbon is six times too high. Against membranes that probably have pores or defects, with no mark, the activation energies of He and H₂ in SiC:H are six to eight times too high, and in the most methylated SiCOH, He's is about 20% too high and CO₂'s a third of the measured one. So a deposited film may pass a gas far more easily than these cells do.", "known_errors": "These are of the barrier to permeation in r²SCAN+rVV10, with percentages of the values' mean size. A case's cells scatter by 0.42 eV (37%) on average, as a standard deviation, so a median of five is itself rough. In cells of 22 films, nearly all of light elements, eight k-points or single points in a second code (our DFT code) each moved it by under 0.01 eV (under 1%) on average. Relaxing at the final settings moved it by 0.02 eV (1%), mostly through one cell that fell by a fifth. In the learned potential, eight copies of the cell with one molecule lowered it by 0.04 eV (3%) on average, and by up to 0.12 eV, in the 20 that converged. A harder search from another seed gave the same value, to 0.03 eV, in 24 of 28 cells, a lower one in two, a higher one in one, and no path in one. ", "film_alone": {"atoms_in_a_cell": {"In": 42, "O": 63}, "density_g_per_cm3": 7.03, "median_gap_at_Γ_eV": {"r²SCAN+rVV10": 1.13, "rev-vdW-DF2": 0.66, "PBE0-D3(BJ)": 2.84, "r²SCAN": 1.17}}, "definitions": "A cell's path is the lowest that was found on which the gas can go on without end, in any one direction, through the periodic film. A window is a narrow place between two voids, and a top is a maximum of the energy along a path. The barrier to permeation is the highest top's energy minus the free gas's, and is negative where the whole path lies below that. The barrier to diffusion is that top's energy minus the cell's lowest site's, for a gas that has come to equilibrium among the sites. The gas has to stay whole, with no new covalent bond, though it may bind to a metal's ion, and H₂O, NH₃, HF and H₂ to any cation. Nothing here includes pinholes, cracks, grain boundaries, pores wider than a cell or transport after a reaction, any of which can carry far more in a real film. The potential searched the windows, dropping any hop in which the gas reacts, and it alone shows that a path joins up. DFT converged those of its tops that could be the highest, and their rivals, and then relaxed to both sides of the highest. A ring is a loop of the film's bonds at that top. The gas is followed in straight lines from the top to the minima on both sides, and may cross the smallest ring well before or after the top, which counts only if that ring is still whole. A larger ring is also named if one was found around the gas at the top. A top's lowest vibration is taken for the one along the path, and is left out. The gas's vibrations are harmonic, with the film held. One whose force constant is negative or under 0.05 eV/Å² is listed as soft, and is raised to that wherever it's used. The film's strain energy is that of its atoms as they stand, with the gas taken away, minus the relaxed film's. Two of the film's atoms count as bonded up to 0.33 Å beyond their covalent radii's sum, but not a metal to a metal, Si or Ge, nor two cations that only share an edge. A bond is listed as broken or made only if their distance also changes by more than 0.5 Å.", "cells_with_a_value": 5, "doubts": ["Some of these results are doubtful; see the notes after them."], "median_barrier_to_permeation_eV": {"r²SCAN+rVV10": 1.8, "rev-vdW-DF2": 1.91, "PBE0-D3(BJ)": 1.79, "r²SCAN": 1.86}, "methods_with_dispersion_agree_on_that": {"on_the_sign": true, "spread_eV": 0.12, "as_a_percent_of_r²SCAN+rVV10's": 7}, "median_barrier_to_diffusion_eV": {"r²SCAN+rVV10": 1.42, "rev-vdW-DF2": 1.4, "PBE0-D3(BJ)": 1.5, "r²SCAN": 1.43}, "r²SCAN+rVV10's_medians_with_the_gas's_zero-point_energy_eV": {"permeation": 1.89, "diffusion": 1.45}, "rough_permeability": {"about": "By transition-state theory at each cell's highest top alone: (kT/h) × (q_top/q_gas) × exp(−E/kT) × L²/(3V) ÷ RT. E is the barrier to permeation with no zero-point energy, L the path's repeat and V the cell's volume. q_top is the partition function of the gas's vibrations there, less the lowest, and q_gas the free ideal gas's in a unit volume, both from the bottoms of their wells. Every method takes r²SCAN+rVV10's vibrations. For a dilute gas, the flux through a film is this times the difference in pressure, divided by the thickness. It leaves out other paths and tops, tunnelling, the film's own motion and any change in the film on heating. It's therefore uncertain by a power of ten at best, and by many where the barrier is high, the film is cold or the cells differ.", "median_log10_of_mol_per_m_s_Pa": {"25 °C": {"r²SCAN+rVV10": -44.9, "rev-vdW-DF2": -46.9, "PBE0-D3(BJ)": -44.8, "r²SCAN": -45.9}, "200 °C": {"r²SCAN+rVV10": -33.3, "rev-vdW-DF2": -34.6, "PBE0-D3(BJ)": -33.3, "r²SCAN": -34.0}, "400 °C": {"r²SCAN+rVV10": -27.5, "rev-vdW-DF2": -28.4, "PBE0-D3(BJ)": -27.4, "r²SCAN": -27.9}}, "r²SCAN+rVV10's_in_each_cell": {"25 °C": [-46.4, -48.1, -44.0, -44.9, -37.6], "200 °C": [-34.3, -35.2, -32.7, -33.3, -28.6], "400 °C": [-28.2, -28.7, -27.0, -27.5, -24.1]}}, "by_cell": {"cell 1": {"search": "The potential tried 77 windows and relaxed 89 hops among 54 sites, in 34,829 force calls. The path repeats after 10.8 Å. DFT was run at 3 of its 5 tops, and at 13 of rival paths.", "highest_top": {"energy_above_the_free_gas_eV": {"r²SCAN+rVV10": 1.88, "rev-vdW-DF2": 1.91, "PBE0-D3(BJ)": 1.95, "r²SCAN": 1.95}, "r²SCAN+rVV10": {"it_is": "a converged saddle", "zero-point_energy_above_the_free_gas's_eV": 0.1, "gas's_wavenumbers_per_cm": [780, 810], "nearest_contacts_Å": "He···O 1.99, He···O 2.01, He···O 2.04, He···In 2.13, He···In 2.19, He···In 2.54", "gas's_Bader_charge": -0.05, "from_its_centre_to_the_untouched_film's_nearest_atom_Å": 1.84, "film's_largest_move_Å": "In 0.45", "film's_strain_energy_eV": 0.4, "film's_bonds_changed": {"broken": {"In–O": 1}}, "film's_atoms_within_4_Å_of_that_centre": "O -0.90 -1.32 -1.20; O -1.19 1.62 -0.01; O 1.90 -0.18 0.72; In 0.49 1.55 1.38; In 0.93 -1.97 -0.21; In -2.42 0.06 -0.79; O -0.05 -2.25 1.61; O -0.44 0.61 2.94; O 1.41 2.72 -0.40; O 1.65 -1.58 -2.18; In -0.25 2.78 -1.69; In -0.20 -0.64 -3.22; In 3.04 1.30 -0.26; O 0.63 1.32 -3.01; O -2.35 0.35 -2.90; O 2.54 2.18 1.80; O 0.21 -3.78 -1.20"}}, "barrier_to_diffusion_eV": {"r²SCAN+rVV10": 1.42, "rev-vdW-DF2": 1.37, "PBE0-D3(BJ)": 1.5, "r²SCAN": 1.43}, "the_step_across_that_top_in_r²SCAN+rVV10": {"gas's_move_Å": 3.7, "film's_largest_move_Å": 0.2, "smallest_ring_found_that_the_gas_passes_through": "In₃O₃", "top_above_the_minima_on_its_two_sides,_at_the_relaxations'_settings_eV": [1.43, 1.09]}}, "cell 2": {"search": "The potential tried 80 windows and relaxed 93 hops among 54 sites, in 39,075 force calls. The path repeats after 15.9 Å. DFT was run at 5 of its 12 tops, and at 11 of rival paths.", "highest_top": {"energy_above_the_free_gas_eV": {"r²SCAN+rVV10": 2.0, "rev-vdW-DF2": 2.06, "PBE0-D3(BJ)": 2.0, "r²SCAN": 2.07}, "r²SCAN+rVV10": {"it_is": "a converged saddle", "zero-point_energy_above_the_free_gas's_eV": 0.09, "gas's_wavenumbers_per_cm": [690, 810], "nearest_contacts_Å": "He···O 2.03, He···O 2.04, He···In 2.04, He···In 2.14, He···O 2.20, He···In 2.59", "gas's_Bader_charge": -0.05, "from_its_centre_to_the_untouched_film's_nearest_atom_Å": 1.68, "film's_largest_move_Å": "O 0.58", "film's_strain_energy_eV": 0.51, "film's_bonds_changed": "none", "film's_atoms_within_4_Å_of_that_centre": "O -0.28 -0.94 -1.77; O 1.29 -1.31 0.87; In -1.65 0.91 -0.80; In 1.40 0.78 1.42; O -0.53 1.89 0.98; In 0.29 -2.51 -0.54; O -2.51 -0.31 0.65; O -0.21 1.95 -1.99; In 1.10 0.43 -2.71; O 2.57 0.89 -1.21; In -1.78 0.77 2.39; O 0.27 0.27 3.20; O 2.33 2.55 1.15; O -1.29 -3.40 0.45; In 1.27 -1.74 2.98; O -2.89 -0.02 -2.32; O 3.01 -0.25 2.39; In -1.51 -1.48 -3.32"}}, "barrier_to_diffusion_eV": {"r²SCAN+rVV10": 1.53, "rev-vdW-DF2": 1.5, "PBE0-D3(BJ)": 1.51, "r²SCAN": 1.52}, "the_step_across_that_top_in_r²SCAN+rVV10": {"gas's_move_Å": 3.8, "film's_largest_move_Å": 0.4, "smallest_ring_found_that_the_gas_passes_through": "In₄O₄", "top_above_the_minima_on_its_two_sides,_at_the_relaxations'_settings_eV": [1.34, 0.79]}}, "cell 3": {"search": "The potential tried 72 windows and relaxed 53 hops among 52 sites, in 22,027 force calls. The path repeats after 11.0 Å. DFT was run at 2 of its 6 tops, and at 0 of rival paths.", "highest_top": {"energy_above_the_free_gas_eV": {"r²SCAN+rVV10": 1.77, "rev-vdW-DF2": 1.92, "PBE0-D3(BJ)": 1.63, "r²SCAN": 1.82}, "r²SCAN+rVV10": {"it_is": "a converged saddle", "zero-point_energy_above_the_free_gas's_eV": 0.07, "gas's_wavenumbers_per_cm": [390, 690], "nearest_contacts_Å": "He···O 2.04, He···O 2.11, He···In 2.29, He···O 2.33, He···In 2.53, He···O 2.69", "gas's_Bader_charge": -0.04, "from_its_centre_to_the_untouched_film's_nearest_atom_Å": 1.41, "film's_largest_move_Å": "In 1.20", "film's_strain_energy_eV": 0.97, "film's_bonds_changed": {"broken": {"In–O": 2}, "made": {"In–O": 1}}, "film's_atoms_within_4_Å_of_that_centre": "O 1.69 -0.11 -1.14; O -2.07 0.24 0.26; In 0.00 -1.15 1.98; O 1.45 0.34 1.79; In -1.52 1.47 -1.40; O -1.06 -2.38 0.68; In 2.86 -0.77 0.61; O 0.25 2.29 -2.08; In 2.22 1.90 -1.15; O -1.98 -0.19 -2.51; In -2.74 -1.60 -0.57; O 1.68 -2.47 1.37; In -0.56 -1.65 -2.91; O 0.82 -2.81 -1.90; O 1.20 3.36 0.38; O -1.79 3.11 -0.18; O -0.94 -0.14 3.50; In -3.10 1.80 1.07; In 0.60 -3.74 0.02; In 2.53 -1.31 -2.59"}}, "barrier_to_diffusion_eV": {"r²SCAN+rVV10": 1.33, "rev-vdW-DF2": 1.4, "PBE0-D3(BJ)": 1.19, "r²SCAN": 1.3}, "the_step_across_that_top_in_r²SCAN+rVV10": {"gas's_move_Å": 3.5, "film's_largest_move_Å": 0.9, "smallest_ring_found_that_the_gas_passes_through": "In₅O₅"}}, "cell 4": {"search": "The potential tried 74 windows and relaxed 74 hops among 45 sites, in 37,583 force calls. The path repeats after 11.4 Å. DFT was run at 2 of its 4 tops, and at 14 of rival paths.", "highest_top": {"energy_above_the_free_gas_eV": {"r²SCAN+rVV10": 1.8, "rev-vdW-DF2": 1.91, "PBE0-D3(BJ)": 1.79, "r²SCAN": 1.86}, "r²SCAN+rVV10": {"it_is": "a converged saddle", "zero-point_energy_above_the_free_gas's_eV": 0.09, "gas's_wavenumbers_per_cm": [700, 830], "nearest_contacts_Å": "He···O 2.03, He···O 2.06, He···O 2.12, He···In 2.13, He···In 2.16, He···In 2.26", "gas's_Bader_charge": -0.05, "from_its_centre_to_the_untouched_film's_nearest_atom_Å": 1.82, "film's_largest_move_Å": "O 0.33", "film's_strain_energy_eV": 0.31, "film's_bonds_changed": "none", "film's_atoms_within_4_Å_of_that_centre": "O 0.57 0.05 1.95; O -0.70 -1.72 -0.89; O -0.79 1.67 -1.04; In 0.19 1.92 0.91; In -0.15 -0.17 -2.15; In 0.16 -2.00 1.04; O 1.82 -0.44 -1.37; O -1.59 -1.42 2.05; O 1.99 2.22 -0.45; O -1.50 1.80 2.04; In -1.09 0.23 3.36; In 2.48 0.16 2.70; O 2.02 -1.96 2.38; In 0.52 3.28 -1.71; O 1.66 2.38 2.41; In 3.15 1.20 -1.83; In -2.71 2.44 -1.59"}}, "barrier_to_diffusion_eV": {"r²SCAN+rVV10": 1.73, "rev-vdW-DF2": 1.8, "PBE0-D3(BJ)": 1.71, "r²SCAN": 1.72}, "the_step_across_that_top_in_r²SCAN+rVV10": {"gas's_move_Å": 7.5, "film's_largest_move_Å": 0.1, "smallest_ring_found_that_the_gas_passes_through": "In₃O₃", "top_above_the_minima_on_its_two_sides,_at_the_relaxations'_settings_eV": [1.6, 1.74]}}, "cell 5": {"search": "The potential tried 74 windows and relaxed 41 hops among 28 sites, in 21,418 force calls. The path repeats after 11.4 Å. DFT was run at 1 of its 4 tops, and at 5 of rival paths.", "highest_top": {"energy_above_the_free_gas_eV": {"r²SCAN+rVV10": 1.39, "rev-vdW-DF2": 1.48, "PBE0-D3(BJ)": 1.38, "r²SCAN": 1.45}, "r²SCAN+rVV10": {"it_is": "a converged saddle", "zero-point_energy_above_the_free_gas's_eV": 0.07, "gas's_wavenumbers_per_cm": [490, 610], "nearest_contacts_Å": "He···In 2.17, He···O 2.25, He···O 2.30, He···In 2.34, He···O 2.35, He···In 2.41", "gas's_Bader_charge": -0.04, "from_its_centre_to_the_untouched_film's_nearest_atom_Å": 1.41, "film's_largest_move_Å": "O 0.99", "film's_strain_energy_eV": 0.62, "film's_bonds_changed": {"broken": {"In–O": 1}, "made": {"In–O": 1}}, "film's_atoms_within_4_Å_of_that_centre": "In -1.51 1.29 -0.87; O 0.71 -0.81 -1.98; O 0.92 -1.33 1.64; In 1.37 -1.87 -0.34; O -1.12 1.68 1.19; In 0.18 0.58 2.33; O 1.87 1.63 1.21; O 0.07 2.64 -1.26; O -3.33 0.19 -0.20; In -1.02 -1.47 -2.85; O 3.23 -0.96 0.25; O -2.05 0.39 -2.67; In 3.21 1.06 -0.36; O -1.80 -2.62 1.67; O 0.30 -3.63 -0.19; In -3.32 -1.80 0.48; In 1.31 3.60 0.40; O -2.66 -2.24 -1.65; O -1.17 -0.19 3.76"}}, "barrier_to_diffusion_eV": {"r²SCAN+rVV10": 1.2, "rev-vdW-DF2": 1.22, "PBE0-D3(BJ)": 1.21, "r²SCAN": 1.2}, "the_step_across_that_top_in_r²SCAN+rVV10": {"gas's_move_Å": 2.6, "film's_largest_move_Å": 0.9, "smallest_ring_found_that_the_gas_passes_through": "In₄O₄", "top_above_the_minima_on_its_two_sides,_at_the_relaxations'_settings_eV": [0.18, 0.81]}}}, "notes_on_the_results": {"doubts": ["The search in cell 2 stopped at its limit, so a lower path is more likely to have been missed there."]}, "run_times": ["r²SCAN+rVV10 relaxation and vibrations of the free gas, in VASP (1 atoms): 45 s on 16 vCPUs (AMD EPYC).", "single points in r²SCAN+rVV10, then rev-vdW-DF2, then r²SCAN, then PBE0-D3(BJ), in VASP, 16 runs (1 to 106 atoms): 185 to 10,819 s each on 16 vCPUs (AMD EPYC, Intel Xeon).", "r²SCAN+rVV10 relaxation of the film alone, in VASP, 9 runs (105 atoms): 476 to 3,375 s each on 16 vCPUs (AMD EPYC, Intel Xeon).", "the search for sites and paths with the learned potential PET-MAD-S 1.6, 5 runs (106 atoms): 2,327 to 4,259 s each on 16 vCPUs (AMD EPYC, Intel Xeon).", "r²SCAN+rVV10 relaxation of the gas at a site, in VASP, 18 runs (106 atoms): 408 to 3,666 s each on 16 vCPUs (AMD EPYC, Intel Xeon).", "r²SCAN+rVV10 search for the saddle at a top, in VASP, 56 runs (106 atoms): 737 to 6,351 s each on 16 vCPUs (AMD EPYC, Intel Xeon).", "r²SCAN+rVV10 relaxations from both sides of the highest top, in VASP, 5 runs (106 atoms): 4,537 to 12,991 s each on 16 vCPUs (AMD EPYC, Intel Xeon).", "single points in r²SCAN+rVV10, in VASP, 10 runs (105 atoms): 869 to 1,809 s each on 16 vCPUs (AMD EPYC, Intel Xeon).", "r²SCAN+rVV10 vibrations of the gas in the held film, in VASP, 10 runs (106 atoms): 724 to 1,898 s each on 16 vCPUs (AMD EPYC, Intel Xeon)."]}